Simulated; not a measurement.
{"formula": "Ba4PS2", "space_group": "Cmcm", "property": "magnetic ground state among collinear orders", "method": {"name": "r²SCAN+rVV10", "program": "dft", "known_error": "On insulators without a U in our tests, it told rightly whether a magnet has a net moment or is an antiferromagnet in 124 of 135, missed measured ordered moments by 0.4 μB on average, and gave an order to 9 of 22 that really have none. Its competing phases and elements may have used any of our builds. Put on one zero, their energies agreed within 0.13 meV per atom in nine of ten, but about one magnetic run in fifty ended in another state."}, "notes": ["The moments are spins alone, and a site's is that within a sphere whose radius is about 0.4 of its atom's shortest bond.", "A label such as Ba2 counts that element's sites, in the structure's order."], "caution": "Some of these results are doubtful; see the notes after them.", "structure": {"cell": {"a": 4.527, "b": 14.703, "c": 15.005}, "sites": [["Ba", "4a", 0, 0, 0], ["Ba", "4c", 0, 0.4573, 0.25], ["Ba", "8f", 0, 0.2754, 0.6275], ["P", "4c", 0, 0.1155, 0.25], ["S", "8f", 0, 0.3655, 0.0585]], "relaxed_in": "r²SCAN+rVV10", "starting_structure": "a calculated one from the Alexandria database"}, "values": {"magnetic_order": "antiferromagnetic", "kind_of_order_is_decided_in_this_method": true, "net_moment_μB_per_formula_unit": 0.0, "site_moments_μB": {"Ba2": [0.07, -0.07], "Ba3": [0.04, -0.04]}, "list_of_orders": [{"order": "the ground state's order (spins opposed in none of the Ba2–Ba3 pairs at 4.35 Å, all of the Ba3–Ba3 pairs at 4.51 Å, none at 4.52 Å and 1/3 of the Ba2–Ba3 pairs at 6.27 Å)", "energy_meV_per_magnetic_atom": -2.3}, {"order": "spins opposed in none of the Ba2–Ba3 pairs at 4.35 Å, half of the Ba3–Ba3 pairs at 4.51 Å, none at 4.52 Å and 1/6 of the Ba2–Ba3 pairs at 6.27 Å", "energy_meV_per_magnetic_atom": -0.9}, {"order": "spins opposed in half of the Ba3–Ba3 pairs at 4.51 Å and all at 4.52 Å", "energy_meV_per_magnetic_atom": -0.5}, {"order": "parallel spins", "energy_meV_per_magnetic_atom": 0}]}, "ground_state": {"method": "r²SCAN+rVV10", "program": "dft", "energy_above_hull_meV_per_atom": 76}, "notes_on_the_results": {"notes": ["By their coarse meshes of k-points, the list's energies can be several meV off.", "Spins are parallel out to 4.34 Å, and opposed in all of the Ba3–Ba3 pairs at 4.51 Å and in none of the Ba2–Ba2 pairs at 4.53 Å. Each spin is spread over several atoms or lies between them. The spin density's absolute value adds up to 0.86 μB per formula unit, and the moments within atomic spheres, without their signs, to 0.16. The state that counts as parallel spins has a net moment of 0.97 μB per formula unit. DFT often gives a metal weak moments that the real one lacks, so this one's may not be real.", "This is the lowest state found from 20 collinear starts. The list's distances and energies, per magnetic atom, are from rougher runs with fewer k-points, on the structure relaxed from parallel spins. With the two compared states relaxed and with the full k-points, this state lies 2.6 meV per magnetic atom below parallel spins. Most of the moment lies outside the spheres of the atoms that count as magnetic, so these energies aren't couplings between those atoms' spins. The list leaves out the starts that lost their opposed spins, or that were compared only on other k-points, and some higher states. The atoms that count as magnetic here are 3/4 of the Ba."]}}